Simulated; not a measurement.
{"formula": "ZnV2O6", "space_group": "Pbcn", "property": "vacancy", "of": {"defect": "V vacancy", "charge": 0}, "method": {"name": "r²SCAN supercell, relaxed in a fixed cell", "program": "our DFT code", "known_error": "In 25 pure metals the vacancy's energy was 0.3 eV from the measured one on average and up to 1.1 eV off, and five vacancies other than O's in compounds with a gap were 0.2 to 1.1 eV too low; no alloy or metallic compound was checked, and of magnetic compounds only two oxides, whose O vacancies were 0.3 and 0.9 eV too high."}, "notes": ["It is in a supercell of 144 atoms that repeats every 11.1 Å.", "In the compound the chemical potential of V is at most its element's, and wherever it is lower, the vacancy costs less by as much.", "Only the neutral defect was calculated, though in a crystal with a gap a charged one may cost less.", "The remaining notes are on the crystal's structure and ground state.", "In our tests on thirteen oxides of pentavalent V, the gap in r²SCAN was from 13% narrower than the measured one to 30% wider, and more often wider."], "caution": "Some of these results are doubtful; see the notes after them.", "values": {"formation_energy_with_its_atom_put_in_its_element_eV": 11.99, "the_same_with_no_atom_moved_eV": 16.61, "element_as": "bcc V (space group Im-3m)", "change_of_net_moment_muB": 1.0, "is_lower_by_another_search": true}, "structure": {"cell": {"a": 13.515, "b": 5.589, "c": 4.778}, "sites": [["Zn", "4c", 0, 0.188, 0.25], ["V", "8d", 0.1627, 0.3158, 0.7464], ["O", "8d", 0.0837, 0.1247, 0.5988], ["O", "8d", 0.0984, 0.3997, 0.0516], ["O", "8d", 0.2467, 0.3644, 0.4046]], "relaxed_in": "r²SCAN", "starting_structure": "a calculated one from the Materials Cloud three-dimensional crystals database, as copied in the data set Massive Atomic Diversity"}, "ground_state": {"method": "r²SCAN", "program": "our DFT code", "energy_above_hull_meV_per_atom": 11, "magnetic_order": "none"}, "notes_on_the_results": {"notes": ["Relaxing moves the nearest atoms: 3 O by 0.08 to 1.13 Å inwards. That counts only the distance from the site, and the whole move is up to 1.65 Å. The distances that shorten by 0.4 Å or more, to under 3.6 Å, are 2 O–O from 2.66 to 1.35 Å, 1 O–V from 4.82 to 3.41 Å, 1 O–V from 4.25 to 3.60 Å, 1 O–Zn from 3.83 to 3.13 Å, 1 O–O from 2.72 to 2.24 Å, 1 O–Zn from 4.22 to 3.34 Å and 3 more, which may include new bonds.", "The crystal's gap in r²SCAN is 2.45 eV, and the vacancy leaves 1.0 electrons in it, about 0.5 eV above the valence band, and 1.0 empty states in it, about 2.0 eV above the valence band.", "A learned potential (PET-OMat) gave DFT its first guess. It also pushed the atoms around this vacancy to look for other minima, and the lowest that it reached in that way led DFT to the form that counts. Such a search can miss a still lower one. From the undistorted crystal, DFT reached the same energy. Six further starting structures for DFT had a new bond or two between the vacancy's anions. Those gave no clearly lower form. Also relaxed: the same site from a starting structure with bonded anions, 0.08 eV higher (its largest move is O's 1.59 Å and its shortest new contact is O–O at 1.30 Å); the same site from a starting structure with bonded anions, 0.92 eV higher (its largest move is O's 1.65 Å and its shortest new contact is O–O at 1.26 Å); the same site from a starting structure with bonded anions, 1.72 eV higher (its largest move is O's 1.20 Å, its shortest new contact is O–O at 1.31 Å and its highest filled level lies about 1.2 eV above the valence band); the same site from a starting structure with bonded anions, 2.92 eV higher.", "Our separate study of its charges, by VASP in the same functional, gave the neutral vacancy 11.64 eV against its element. So a lower form may have been missed here, though that study's supercell and single k-point may account for a few tenths of an eV.", "The remaining notes are on the crystal's structure and ground state.", "Another structure of this formula, one from the Materials Project in space group C2/m, lies 6 meV per atom below the crystal."]}, "run_times": {"this_property": ["Choice of a supercell: 2 s on 16 vCPUs (AMD EPYC).", "The learned potential PET-OMat, relaxations of a supercell with a vacancy (143 atoms, 1 defect position): 6.1 min on 16 vCPUs (AMD EPYC).", "Our DFT code, r²SCAN relaxation in a fixed cell, 17 runs (6 k-points): from 91 s (144 atoms, 7 steps) to 8.7 min (143 atoms, spin-polarised, 7 steps) on 16 vCPUs, summing to 61 min.", "Our DFT code, r²SCAN single point, 18 runs (143 atoms, spin-polarised): from 83 s (6 k-points) to 4.6 min (16 k-points) on 16 vCPUs (AMD EPYC), summing to 38 min.", "Our DFT code, r²SCAN single point, 2 runs (36 atoms): 17 s (24 k-points) and 34 s (64 k-points) on 4 vCPUs (AMD EPYC).", "Together these used 28 vCPU-hours.", "Its runs, timed or not, include those on the perfect crystal, but not any shared ones behind its element's energy."]}}